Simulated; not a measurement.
{"formula": "Cs3TbF6", "space_group": "Fm-3m", "property": "surface energy and band edges", "of": {"face": "(1 1 0)", "termination": "2 F, with Cs3TbF2 at 1.54 Å beneath it as cut"}, "method": {"name": "r²SCAN on a slab, with HSE06 for the band edges that are marked so", "program": "our DFT code", "known_error": "In our tests on ten faces, ionisation energies were on average 0.4 eV off in HSE06 and 0.8 in r²SCAN, and up to 1.1 and 1.7 too low (MgO), and seven faces' affinities 0.3 and 0.4 eV off on average, and up to 0.9 and 1.2; the surface energy is untested."}, "notes": ["The band edges are the crystal's own, and leave out the face's states in the gap.", "The cut breaks 22.8 Cs–F (2.80 to 3.54 Å) bonds per nm², for the two new faces together.", "The band edges leave out the 4f levels of Tb, which may really lie in the gap and set the ionisation energy or the affinity.", "The slab is bare and stoichiometric. A learned potential (PET-OMat) chose its cut and starting positions, from which r²SCAN relaxed it, with its middle held. A reconstruction may have been missed.", "The remaining notes are on the crystal's structure and ground state.", "A real form can lie above another if it is made at high pressure or temperature. DFT can also misrank two forms, as r²SCAN puts rutile above anatase, and hcp Co above bcc.", "Tb is calculated as trivalent, with its 4f electrons held in the core, so their moment and levels are left out. Its PAW file is pslibrary's, regenerated with an added f projector that was set by agreement with VASP.", "Tb's filled 4f level can really lie above the anions' bands, and narrow the gap greatly.", "The gap in r²SCAN is usually too narrow, unless a real 4f level lies inside it."], "caution": "Some of these results are doubtful; see the notes after them.", "structure": {"cell": {"a": 9.96}, "sites": [["Cs", "4a", 0, 0, 0], ["Cs", "8c", 0.25, 0.25, 0.25], ["Tb", "4b", 0.5, 0.5, 0.5], ["F", "24e", 0.2812, 0, 0]], "relaxed_in": "r²SCAN", "starting_structure": "a calculated one from the Materials Project", "slab": {"atoms": 50, "thickness_A": 17.6, "surface_cell": {"a": 7.04, "b": 9.96, "gamma": 90.0}}}, "values": {"surface_energy_J_per_m2": null, "ionisation_energy_eV": 7.3, "electron_affinity_eV": 0.75, "ionisation_energy_hse06_eV": 8.29, "electron_affinity_hse06_eV": 0.62, "gap_at_face_eV": 6.18, "filled_surface_states_above_valence_top_eV": 0.14, "empty_surface_states_below_conduction_bottom_eV": 0.23, "tensile_surface_stress_averaged_over_directions_N_per_m": 0.2, "outer_atoms_move_out_from_slab_middle_A": {"F": -0.55}}, "ground_state": {"method": "r²SCAN", "program": "our DFT code", "energy_above_hull_meV_per_atom": 38, "magnetic_order_without_4f_moments": "none"}, "notes_on_the_results": {"notes": ["Relaxed in a learned potential, the crystal would itself distort in this face's cell. That may have lowered the surface energy by up to 0.14 J/m², so it isn't given as a value. The slab's free planes may have distorted too, so its other values are less sure.", "The lowest of the face's empty states lies only 0.98 eV under the vacuum level, and so may reach well outside the face.", "The gap is wider than any in our tests, so the band edges may be off by more than in those.", "The remaining notes are on the crystal's structure and ground state.", "The crystal lies 38 meV per atom above another structure of this formula, one from OQMD in space group P2_1/c."]}, "run_times": {"this_property": ["The learned potential PET-OMat, first guess at the structure, which DFT may not use (10 atoms): 10 s on 4 vCPUs (AMD EPYC).", "The learned potential PET-OMat, screening and relaxations of candidate slabs, 3 runs (at most 128 atoms): from 2.5 min (1 face) to 9.2 min (7 faces) on 16 vCPUs (AMD EPYC), summing to 15 min.", "Our DFT code, r²SCAN relaxation in a fixed cell, 5 runs (cell with vacuum): from 11 s (30 atoms, 9 k-points, 5 steps) to 57 s (60 atoms, 6 k-points, 9 steps) on 16 vCPUs (AMD EPYC), summing to 2.3 min.", "Our DFT code, r²SCAN single point, 3 runs (cell with vacuum): from 16 s (50 atoms, 9 k-points) to 23 s (60 atoms, 6 k-points) on 16 vCPUs (AMD EPYC), summing to 56 s.", "Our DFT code, r²SCAN single point, 7 runs: from 8 s (10 atoms, 45 k-points) to 42 s (30 atoms, 9 k-points, cell with vacuum) on 4 vCPUs (AMD EPYC), summing to 2.7 min.", "Our DFT code, r²SCAN single point with band energies, 2 runs (50 atoms, 9 k-points, cell with vacuum): 36 s (bands at 16 k-points) and 38 s (bands at 14 k-points) on 16 vCPUs (AMD EPYC).", "Our DFT code, r²SCAN single point with band energies (10 atoms, 3×3×3 k-mesh, bands at 1 k-point): 6 s on 4 vCPUs (AMD EPYC).", "Our DFT code, HSE06 single point with band energies, 2 runs (10 atoms, 3×3×3 k-mesh, bands at 1 k-point): 19 to 27 s each on 16 vCPUs (AMD EPYC).", "Our DFT code, HSE06 single point, 2 runs (30 atoms, 4 k-points, cell with vacuum): 7.1 to 11 min each on 16 vCPUs (AMD EPYC).", "Together these used 11 vCPU-hours.", "These runs were for 3 cuts of its faces together."]}}